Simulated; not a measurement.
{"series": "Ti(CH3CH(CH3)O)2* + H* → Ti(CH3CH(CH3)O)* + CH3CH(CH3)OH*, on the clean faces of conductors", "what_changes": "the face", "about": "These values are gathered from the members' own records, and the series may have further members that aren't given here. A pair of members is compared in the methods that have both. The methods disagree on it if two put it in opposite orders, each by more than any stated margin, and it's otherwise too close to tell if one is within that margin. Signs are counted likewise. A percentage is null where the mean size is within the margin. Agreement between methods doesn't show that they're right.", "quantities": [{"quantity": "the reaction's energy, in eV", "methods_and_checks": ["Plane-wave PAW DFT. rev-vdW-DF2 made the structures and vibrations, from starts that learned potentials proposed, and r²SCAN+rVV10, optB88-vdW and RPBE are single points on those structures. optB88-vdW is close kin to rev-vdW-DF2, so their agreement shows little, and RPBE has no dispersion, so it binds large fragments too weakly. A star marks what is adsorbed. Each fragment is alone in its cell on a clean face, where a film that grows is crowded and rough. Energies are electronic, with no zero-point energy unless they say so. Against 9 binding energies of H, O and small molecules on Ru, Rh and Ir, derived from measurements, the mean absolute error was 0.33 eV (29% of the mean size) in rev-vdW-DF2, 0.49 (43%) in r²SCAN+rVV10, 0.33 (29%) in optB88-vdW and 0.29 (25%) in RPBE. In rev-vdW-DF2, all of them were too strong. RPBE's error is mostly that of NH₃ and two alkanes, which it binds too weakly or not at all. In rev-vdW-DF2, 7 differences between them of over 0.2 eV (0.61 on average) were 25% off, and 100% had the right sign. So rev-vdW-DF2 missed our pass mark (0.2 eV and 25%, with differences under 50% off and 85% right in sign). Trends between faces are barely tested. No measured case had a halogen, a precursor or a large ligand, or was on Mo or a compound. In all 26 whole reactions that were checked against tabulated enthalpies (of metal halides, carbonyls and RuO₄), all four methods put the way from the gaseous precursor to the film too far uphill, by a mean 1.6 to 1.9 eV a molecule (47% to 57% of the mean size). Their spread doesn't show this error, and how it's shared among the steps is unknown."], "members": [{"member": "Al₃Ti(110)", "note": "Ti(CH3CH(CH3)O)2* has a moment in r²SCAN+rVV10 that differs from rev-vdW-DF2's by over 2 μB, so that energy may include the slab's own magnetism.", "rev-vdW-DF2": 1.64, "r²SCAN+rVV10": 1.6, "optB88-vdW": 1.74, "RPBE": 0.99}, {"member": "C49-TiSi₂(021)", "note": "Ti(CH3CH(CH3)O)2* moves an atom of the slab by 1.24 Å, so it doesn't simply lie on the face as that was cut.", "rev-vdW-DF2": 1.23, "r²SCAN+rVV10": 1.3, "optB88-vdW": 1.36, "RPBE": 0.54}, {"member": "C54-TiSi₂(111)", "rev-vdW-DF2": 0.89, "r²SCAN+rVV10": 0.97, "optB88-vdW": 1.0, "RPBE": 0.46}, {"member": "C54-TiSi₂(131)", "rev-vdW-DF2": 1.72, "r²SCAN+rVV10": 1.77, "optB88-vdW": 1.78, "RPBE": 1.44}, {"member": "TiN(100)", "rev-vdW-DF2": 2.08, "r²SCAN+rVV10": 2.2, "optB88-vdW": 2.21, "RPBE": 1.82}, {"member": "Ti₅Si₃(0001)", "note": "Ti(CH3CH(CH3)O)2* has no spin in r²SCAN+rVV10, which would make the slab a stronger magnet. Its energy includes rev-vdW-DF2's change with spin less the clean slab's, of -0.02 eV. Ti(CH3CH(CH3)O)2* had the program's warning on its electronic state: unconfirmed state. H* has no spin in r²SCAN+rVV10, which would make the slab a stronger magnet. Its energy includes rev-vdW-DF2's change with spin less the clean slab's, of -0.03 eV. H* had the program's warning on its electronic state: changed order, unconfirmed state. Ti(CH3CH(CH3)O)* has no spin in r²SCAN+rVV10, which would make the slab a stronger magnet. Its energy includes rev-vdW-DF2's change with spin less the clean slab's, of -0.05 eV. Ti(CH3CH(CH3)O)* had the program's warning on its electronic state: unconfirmed state. CH3CH(CH3)OH* has no spin in r²SCAN+rVV10, which would make the slab a stronger magnet. Its energy includes rev-vdW-DF2's change with spin less the clean slab's, of -0.01 eV. CH3CH(CH3)OH* had the program's warning on its electronic state: unconfirmed state.", "rev-vdW-DF2": 2.46, "r²SCAN+rVV10": 2.57, "optB88-vdW": 2.51, "RPBE": 2.15}, {"member": "γ-TiAl(110)", "note": "Ti(CH3CH(CH3)O)2* has a moment, but r²SCAN+rVV10 would make the whole slab a magnet. So that method ran without spin, and its energy includes rev-vdW-DF2's change with spin, of -0.01 eV. Ti(CH3CH(CH3)O)2* has a moment in RPBE that differs from rev-vdW-DF2's by over 2 μB, so that energy may include the slab's own magnetism. Ti(CH3CH(CH3)O)* has a moment, but r²SCAN+rVV10 would make the whole slab a magnet. So that method ran without spin, and its energy includes rev-vdW-DF2's change with spin, of -0.02 eV.", "rev-vdW-DF2": 2.01, "r²SCAN+rVV10": 2.15, "optB88-vdW": 2.09, "RPBE": 1.67}], "agreement": {"margin": 0.05, "all methods but RPBE": {"on_each_member's_sign": {"agree": 7, "disagree": 0}, "on_each_pair's_order": {"agree": 19, "disagree": 0, "too_close_to_tell": 2}}, "all methods": {"on_each_member's_sign": {"agree": 7, "disagree": 0}, "on_each_pair's_order": {"agree": 19, "disagree": 0, "too_close_to_tell": 2}}, "r²SCAN+rVV10 against rev-vdW-DF2": {"on_each_member's_sign": {"agree": 7, "disagree": 0}, "on_each_pair's_order": {"agree": 20, "disagree": 0, "too_close_to_tell": 1}, "mean_difference": 0.0757, "mean_absolute_difference_as_percent_of_the_mean_size": 5.1, "mean_absolute_difference_in_changes_between_members_as_percent_of_their_mean_size": 10.6}, "optB88-vdW against rev-vdW-DF2": {"on_each_member's_sign": {"agree": 7, "disagree": 0}, "on_each_pair's_order": {"agree": 20, "disagree": 0, "too_close_to_tell": 1}, "mean_difference": 0.0943, "mean_absolute_difference_as_percent_of_the_mean_size": 5.5, "mean_absolute_difference_in_changes_between_members_as_percent_of_their_mean_size": 6.0}, "RPBE against rev-vdW-DF2": {"on_each_member's_sign": {"agree": 7, "disagree": 0}, "on_each_pair's_order": {"agree": 21, "disagree": 0}, "mean_difference": -0.423, "mean_absolute_difference_as_percent_of_the_mean_size": 24.6, "mean_absolute_difference_in_changes_between_members_as_percent_of_their_mean_size": 31.7}}}, {"quantity": "the barrier, as the rise from the reactants to the highest of them, the top and the products, in eV", "methods_and_checks": ["Plane-wave PAW DFT. rev-vdW-DF2 made the structures and vibrations, from starts that learned potentials proposed, and r²SCAN+rVV10, optB88-vdW and RPBE are single points on those structures. optB88-vdW is close kin to rev-vdW-DF2, so their agreement shows little, and RPBE has no dispersion, so it binds large fragments too weakly. A star marks what is adsorbed. Each fragment is alone in its cell on a clean face, where a film that grows is crowded and rough. Energies are electronic, with no zero-point energy unless they say so. Against 15 barriers of small molecules on Ru, Rh, Ir and NiAl, derived from measurements (three are those of functionals that match molecular beams, one of them RPBE), the mean absolute error was 0.41 eV (46% of the mean size) in rev-vdW-DF2, 0.50 (55%) in r²SCAN+rVV10, 0.35 (39%) in optB88-vdW and 0.16 (18%) in RPBE. On average rev-vdW-DF2 put the 7 from the gas 0.56 eV (77%) too low, the 5 splittings on the surface 0.29 eV (31%) too low and the 3 recombinations 0.28 eV (22%) too high. In rev-vdW-DF2, 29 differences between them of over 0.2 eV (0.87 on average) were 58% off, and 86% had the right sign. So rev-vdW-DF2 missed our pass mark (0.2 eV and 25%, with differences under 50% off and 85% right in sign). RPBE met it. Trends between faces are barely tested. No measured case had a halogen, a precursor or a large ligand, or was on Mo or a silicide. In all 26 whole reactions that were checked against tabulated enthalpies (of metal halides, carbonyls and RuO₄), all four methods put the way from the gaseous precursor to the film too far uphill, by a mean 1.6 to 1.9 eV a molecule (47% to 57% of the mean size). Their spread doesn't show this error, and how it's shared among the steps is unknown."], "members": [{"member": "Al₃Ti(110)", "note": "Ti(CH3CH(CH3)O)2* has a moment in r²SCAN+rVV10 that differs from rev-vdW-DF2's by over 2 μB, so that energy may include the slab's own magnetism. ", "r²SCAN+rVV10": 2.17, "optB88-vdW": 2.17, "RPBE": 1.83}, {"member": "C49-TiSi₂(021)", "note": "On the lowest proposed path DFT couldn't converge this step's saddle, so the barrier is only an estimate, which may be too high or too low. Ti(CH3CH(CH3)O)2* moves an atom of the slab by 1.24 Å, so it doesn't simply lie on the face as that was cut. ", "rev-vdW-DF2": 1.6, "r²SCAN+rVV10": 1.73, "optB88-vdW": 1.68, "RPBE": 1.11}, {"member": "C54-TiSi₂(111)", "rev-vdW-DF2": 1.23, "r²SCAN+rVV10": 1.28, "optB88-vdW": 1.31, "RPBE": 1.1}, {"member": "C54-TiSi₂(131)", "note": "In DFT a rough band between a minimum of the reactants and one of the products showed no saddle above both, so the top is the highest minimum on it.", "rev-vdW-DF2": 2.17, "r²SCAN+rVV10": 2.16, "optB88-vdW": 2.2, "RPBE": 1.98}, {"member": "TiN(100)", "rev-vdW-DF2": 2.34, "r²SCAN+rVV10": 2.54, "optB88-vdW": 2.46, "RPBE": 2.09}, {"member": "Ti₅Si₃(0001)", "note": "Ti(CH3CH(CH3)O)2* has no spin in r²SCAN+rVV10, which would make the slab a stronger magnet. Its energy includes rev-vdW-DF2's change with spin less the clean slab's, of -0.02 eV. Ti(CH3CH(CH3)O)2* had the program's warning on its electronic state: unconfirmed state. H* has no spin in r²SCAN+rVV10, which would make the slab a stronger magnet. Its energy includes rev-vdW-DF2's change with spin less the clean slab's, of -0.03 eV. H* had the program's warning on its electronic state: changed order, unconfirmed state. Ti(CH3CH(CH3)O)* has no spin in r²SCAN+rVV10, which would make the slab a stronger magnet. Its energy includes rev-vdW-DF2's change with spin less the clean slab's, of -0.05 eV. Ti(CH3CH(CH3)O)* had the program's warning on its electronic state: unconfirmed state. CH3CH(CH3)OH* has no spin in r²SCAN+rVV10, which would make the slab a stronger magnet. Its energy includes rev-vdW-DF2's change with spin less the clean slab's, of -0.01 eV. CH3CH(CH3)OH* had the program's warning on its electronic state: unconfirmed state. The top has no spin in r²SCAN+rVV10, which would make the slab a stronger magnet. Its energy includes rev-vdW-DF2's change with spin less the clean slab's, of -0.02 eV. The top had the program's warning on its electronic state: unconfirmed state.", "r²SCAN+rVV10": 3.37, "optB88-vdW": 3.22, "RPBE": 3.0}, {"member": "γ-TiAl(110)", "note": "Ti(CH3CH(CH3)O)2* has a moment, but r²SCAN+rVV10 would make the whole slab a magnet. So that method ran without spin, and its energy includes rev-vdW-DF2's change with spin, of -0.01 eV. Ti(CH3CH(CH3)O)2* has a moment in RPBE that differs from rev-vdW-DF2's by over 2 μB, so that energy may include the slab's own magnetism. Ti(CH3CH(CH3)O)* has a moment, but r²SCAN+rVV10 would make the whole slab a magnet. So that method ran without spin, and its energy includes rev-vdW-DF2's change with spin, of -0.02 eV. The top has a moment, but r²SCAN+rVV10 would make the whole slab a magnet. So that method ran without spin, and its energy includes rev-vdW-DF2's change with spin, of -0.04 eV. ", "rev-vdW-DF2": 2.38, "r²SCAN+rVV10": 2.59, "optB88-vdW": 2.42, "RPBE": 2.03}]}]}